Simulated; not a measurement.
{"formula": "Ti2CoRhAs2", "space_group": "Pm", "property": "relaxed structure and formation energy", "method": {"name": "r²SCAN", "program": "dft", "known_error": "On compounds other than oxides and halides in our tests, it missed measured formation enthalpies by 0.06 eV per atom and volumes by 1.6% on average. Its competing phases and elements may have used any of our builds. Put on one zero, their energies agreed within 0.13 meV per atom in nine of ten, but about one magnetic run in fifty ended in another state."}, "notes": ["A learned potential took the relaxation's first steps, and DFT finished it. No distortion of lower symmetry was looked for, except any that an order of spins or orbitals brings, so the crystal may be unstable against one.", "The hull is built from a list of measured and predicted phases of these elements, in the same method. Most of those were relaxed by a learned potential and then loosely by DFT, which in a few left the potential's cell as it was.", "In our tests the cohesive energies of 22 transition metals missed by 0.4 eV per atom on average, and a compound carries its elements' errors in proportion.", "A label such as Ti1 counts that element's sites, in the structure's order.", "Our list of phases has no other structure of this formula, so none was compared.", "r²SCAN puts the magnetic metals Cr, Fe and Co too low in energy beside many of their compounds, so one that has been made can seem unstable, most of all where that element is among its competing phases. In our tests, the formation energies of CoSb, Co₂P, Zr₂Co, HfCo₂, FeGe, FeSi and Cr₃Si lay about 0.1 to 0.2 eV per atom above measured ones, but those of Pt's alloys with Cr or Fe (CrPt₃, FePt, FePt₃ and Fe₃Pt) lay about as far below."], "values": {"formation_energy_eV_per_atom": -0.919, "energy_above_hull_meV_per_atom": 17, "cohesive_energy_eV_per_atom": 5.13, "band_gap_eV": 1.01, "gap_is_direct": false, "least_direct_gap_eV": 1.13, "density_g_per_cm3": 7.24, "volume_Å3_per_atom": 15.58, "magnetic_order": "none", "dimensions_of_bonding": 3, "is_polar": true, "nearest_neighbours_Å": {"Ti–Co": 2.38, "Co–As": 2.39, "Ti–Rh": 2.49}, "neighbours": {"Ti1, Ti4 and Ti6": "2 Co at 2.38 to 2.45 Å, 2 Rh at 2.51 to 2.53 Å and 6 As at 2.72 to 3.05 Å", "Ti2": "1 Co at 2.44 Å, 3 Rh at 2.50 Å and 6 As at 2.79 to 2.99 Å", "Ti3 and Ti8": "3 Co at 2.45 to 2.48 Å, 1 Rh at 2.55 to 2.57 Å and 6 As at 2.77 to 2.85 Å", "Ti5": "3 Co (1 at 2.39 and 2 at 2.44 Å), 1 Rh at 2.52 Å and 6 As at 2.75 to 2.93 Å", "Ti7": "4 Rh (3 at 2.49 and 1 at 2.51 Å) and 6 As at 2.90 to 2.97 Å", "Co1, Co2, Co3 and Co4": "4 Ti at 2.38 to 2.48 Å and 4 As at 2.39 to 2.46 Å [CoAs₄ tetrahedron]", "Rh1, Rh2, Rh3 and Rh4": "4 Ti at 2.49 to 2.57 Å and 4 As at 2.51 to 2.55 Å [RhAs₄ tetrahedron, angles 106 to 113°]", "As1": "4 Co (1 at 2.42, 2 at 2.45 and 1 at 2.46 Å) and 6 Ti (1 at 2.79 and 5 at 2.81 Å)", "As2, As5 and As8": "2 Co at 2.42 to 2.44 Å, 2 Rh at 2.52 to 2.54 Å and 6 Ti at 2.72 to 3.05 Å", "As3, As4 and As6": "1 Co at 2.39 to 2.41 Å, 3 Rh at 2.52 to 2.55 Å and 6 Ti at 2.79 to 3.01 Å", "As7": "3 Co at 2.45 Å, 1 Rh at 2.51 Å and 6 Ti at 2.77 to 2.93 Å"}, "shortest_distances_of_other_pairs_Å": {"Ti–Ti": 3.91, "Co–Co": 3.96, "Co–Rh": 3.98}, "lowest_mixture_of_other_formulas": [{"formula": "TiCoAs", "space_group": "F-43m", "share_of_atoms": 0.5, "formation_energy_eV_per_atom": -0.859, "structure_is_by_analogy": true}, {"formula": "TiRhAs", "space_group": "F-43m", "share_of_atoms": 0.5, "formation_energy_eV_per_atom": -1.013, "structure_is_from": "OQMD"}], "energy_above_that_mixture_meV_per_atom": 17}, "structure": {"cell": {"a": 7.015, "b": 4.027, "c": 13.42, "beta": 99.64}, "sites": [["Ti", "1a", 0, 0, 0], ["Ti", "1a", 0.2406, 0, 0.7489], ["Ti", "1a", 0.4881, 0, 0.4868], ["Ti", "1a", 0.7526, 0, 0.2481], ["Ti", "1b", 0.2358, 0.5, 0.246], ["Ti", "1b", 0.48, 0.5, 0.9934], ["Ti", "1b", 0.7389, 0.5, 0.7446], ["Ti", "1b", 0.9893, 0.5, 0.4869], ["Co", "1a", 0.0566, 0, 0.1851], ["Co", "1a", 0.2997, 0, 0.9334], ["Co", "1a", 0.8048, 0, 0.4281], ["Co", "1b", 0.3011, 0.5, 0.4268], ["Rh", "1a", 0.5505, 0, 0.6794], ["Rh", "1b", 0.052, 0.5, 0.681], ["Rh", "1b", 0.555, 0.5, 0.1831], ["Rh", "1b", 0.8036, 0.5, 0.9345], ["As", "1a", 0.1178, 0, 0.3683], ["As", "1a", 0.3564, 0, 0.1178], ["As", "1a", 0.6037, 0, 0.8719], ["As", "1a", 0.8619, 0, 0.6089], ["As", "1b", 0.1236, 0.5, 0.8731], ["As", "1b", 0.3599, 0.5, 0.6081], ["As", "1b", 0.6179, 0.5, 0.3731], ["As", "1b", 0.8788, 0.5, 0.1252]], "relaxed_in": "r²SCAN", "before_relaxation": {"source": "a calculated one from the Open Quantum Materials Database", "space_group": "Pm", "cell": {"a": 7.054, "b": 4.049, "c": 13.496, "beta": 99.64}, "sites": [["Ti", "1a", 0, 0, 0], ["Ti", "1a", 0.2411, 0, 0.7489], ["Ti", "1a", 0.4869, 0, 0.4864], ["Ti", "1a", 0.7512, 0, 0.248], ["Ti", "1b", 0.2339, 0.5, 0.2458], ["Ti", "1b", 0.4798, 0.5, 0.9933], ["Ti", "1b", 0.7392, 0.5, 0.7445], ["Ti", "1b", 0.9881, 0.5, 0.4867], ["Co", "1a", 0.055, 0, 0.185], ["Co", "1a", 0.3, 0, 0.9333], ["Co", "1a", 0.8034, 0, 0.428], ["Co", "1b", 0.2995, 0.5, 0.4266], ["Rh", "1a", 0.5505, 0, 0.6792], ["Rh", "1b", 0.0521, 0.5, 0.6808], ["Rh", "1b", 0.5535, 0.5, 0.1831], ["Rh", "1b", 0.8038, 0.5, 0.9344], ["As", "1a", 0.1162, 0, 0.3682], ["As", "1a", 0.3553, 0, 0.1177], ["As", "1a", 0.604, 0, 0.8716], ["As", "1a", 0.8617, 0, 0.6088], ["As", "1b", 0.1238, 0.5, 0.8729], ["As", "1b", 0.3597, 0.5, 0.6079], ["As", "1b", 0.6164, 0.5, 0.373], ["As", "1b", 0.8773, 0.5, 0.1251]]}}, "notes_on_the_results": {"notes": ["Through its 6 As, each Ti shares faces with 0 to 3 Co and 1 to 4 Rh, edges with 12 Ti, and corners with 6 Ti (Ti–As–Ti 176 to 180°), 4 to 10 Co and 2 to 8 Rh. Through its 4 As, each Co shares faces with 4 Ti, and corners with 12 Ti, 3 to 8 Co (Co–As–Co 108 to 112°) and 4 to 9 Rh. Through its 4 As, each Rh shares faces with 4 Ti, and corners with 12 Ti, 4 to 9 Co and 3 to 8 Rh (Rh–As–Rh 105 to 109°).", "The formation energy is relative to ω-Ti (lower in r²SCAN than its usual form), ferromagnetic fcc Co (lower in r²SCAN than its usual form), fcc Rh and black As (not its usual form).", "The TiRhAs in the mixture lies 53 meV per atom below a measured form, which is in space group Pnma (COD 1008991).", "No moments survive from a start with parallel spins.", "The band gap is indirect, from Γ to the zone-boundary point k = (0.5, 0.5, 0). The least direct gap lies at Γ. Here k is in the reciprocal axes of the conventional cell.", "At its size, the gap in r²SCAN is typically 20 to 40% too narrow, by our tests, and can be under half the real one."]}, "run_times": {"relaxation_and_ground_state": ["The learned potential PET-OMat, first guess at the structure, which DFT may not use (24 atoms): 11 s on 4 vCPUs (Intel Xeon).", "r²SCAN single point, 2 runs (24 atoms): 26 s (30 k-points, spin-polarised) and 33 s (120 k-points) on 16 vCPUs (AMD EPYC).", "r²SCAN relaxation (24 atoms, 30 k-points, 4 steps): 21 s on 16 vCPUs (AMD EPYC).", "r²SCAN single point with band energies, 2 runs (24 atoms, 30 k-points): 19 s (bands at 16 k-points) and 31 s (bands at 69 k-points) on 16 vCPUs (AMD EPYC).", "Together these used 35 vCPU-minutes."]}}